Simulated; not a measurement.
{"material": "amorphous Si₉₂B₈ oxide", "family": "silicate glasses and oxynitrides", "design": {"base": "Si", "second": "B", "second_percent": 8, "third": null, "third_percent": 0, "fourth": null, "fourth_percent": 0, "nitrogen": 0}, "nominal_atomic_percent": {"B": 2.7, "O": 66.22, "Si": 31.08}, "method": "One cell of this glass, which learned potentials quenched from the melt and DFT then relaxed. One cell's values scatter about the glass's. Springs kept the hot anions from pairing. So fast a quench leaves more disorder than a real glass has, and the composition may really crystallise or unmix. VASP then calculated the cells in r²SCAN+rVV10 at one k-point, without spin. A cell counts as relaxed if no force is over 0.15 eV/Å. A learned potential proposes how the ions follow a strain or a field, and directions in which it slides are pinned. That can leave one cell's modulus a fifth too high. The moduli are Voigt's averages, an upper bound. Neighbours are counted within 1.32 times the cation's usual distance to its three nearest anions, and their means are over the cations. The mean bond length averages each kind of bond's median. The formation energy is from the elements' crystals and molecules, whose runs had their own cutoff and k-meshes, with no correction. The electrons' responses are plain r²SCAN's. The spectrum is of independent electrons on a finer mesh, with the empty bands raised by HSE06's shift. Tauc's line is fitted where α is 30,000 to 200,000 per cm, and no gap is given where it ends well below the cells' lowest transitions. The index is at 633 nm, from ε∞ in a finite field, with that spectrum's dispersion.", "check_against_measurements": {"summary": "Against measurements on dense films and bulk glasses of oxides and oxynitrides, this method's mean error, and its root-mean-square error in a change, were: density 1% low and 5% (45 cases); Young's modulus 18% low and 21% (29 cases); index 1% high and 3% (34 cases); dielectric constant κ 3% low and 37% (76 cases); Tauc gap 13% low and 23% (31 cases, and 1 with no value). Over amorphous materials of all sorts, they were 1% high and 2% for 50 bond lengths, and 1% high and 13% for 53 coordination numbers. No formation energy or thermal conductivity was compared.", "properties": {"density": {"bar": "met", "least_change_taken_as_resolved": "12%"}, "Young's modulus": {"bar": "missed, with an error in a change of 21% (23% among films), against a bar of 11% and 64% for predicting no change", "least_change_taken_as_resolved": "26%"}, "refractive index": {"bar": "missed, with an error in a change of 4.1% among films, against a bar of 3.5% and 19% for predicting no change", "least_change_taken_as_resolved": "7%"}, "dielectric constant κ": {"bar": "missed, with an error in a change of 37% (45% among films), against a bar of 15% and 90% for predicting no change", "least_change_taken_as_resolved": "57%"}, "Tauc gap": {"bar": "missed, with an error in a change of 23%, against a bar of 9% and 39% for predicting no change", "least_change_taken_as_resolved": "26%"}, "mean bond length": {"bar": "missed, with an error in a change of 2.7% among films, against a bar of 2% and 22% for predicting no change", "least_change_taken_as_resolved": "4%"}, "mean coordination number": {"bar": "missed, with an error in a change of 13% (15% among films), against a bar of 10% and 69% for predicting no change", "least_change_taken_as_resolved": "17%"}}}, "atoms_in_the_cell": {"B": 4, "O": 66, "Si": 30}, "density_g_per_cm3": 2.017, "youngs_modulus_gpa": 45.767, "mean_coordination": 3.882, "mean_bond_length_angstrom": 1.597, "formation_energy_ev_per_atom": -2.897, "static_dielectric_constant": 3.363, "refractive_index": 1.427, "tauc_gap_ev": 8.189, "bulk_modulus_gpa": 30.327, "shear_modulus_gpa": 18.329, "electronic_dielectric_constant": 2.017, "hse06_gap_between_levels_at_gamma_ev": 7.115, "failures": [], "structure_from_the_learned_potential": {"cubic_cell_side_angstrom": 11.706, "positions_angstrom": {"B": [[4.009, 7.062, 0.46], [6.843, 0.754, 1.383], [7.8, 4.781, 10.722], [3.613, 11.546, 11.442]], "O": [[3.144, 6.052, 0.833], [9.709, 1.349, 0.154], [1.112, 8.897, 4.28], [2.348, 11.343, 10.977], [0.404, 1.87, 1.248], [5.71, 4.15, 4.583], [8.417, 2.82, 8.491], [7.658, 3.755, 6.277], [4.92, 11.61, 4.678], [9.936, 4.899, 7.29], [4.524, 2.122, 3.338], [0.7, 4.313, 5.834], [11.1, 5.365, 10.392], [9.12, 11.658, 4.68], [9.268, 0.401, 9.096], [1.784, 9.847, 1.377], [4.075, 10.92, 0.868], [2.356, 7.421, 7.689], [11.705, 11.343, 4.766], [3.891, 8.295, 0.986], [9.641, 3.352, 1.678], [0.201, 7.215, 6.007], [4.557, 4.51, 2.301], [10.341, 7.804, 10.853], [0.895, 9.587, 6.779], [0.574, 4.564, 1.614], [8.153, 3.526, 11.173], [6.234, 0.26, 2.49], [2.158, 6.309, 4.713], [11.578, 11.228, 0.105], [10.526, 0.056, 2.397], [4.356, 5.868, 8.953], [10.481, 2.07, 3.925], [4.698, 9.252, 5.593], [8.065, 9.768, 9.046], [2.668, 3.284, 1.091], [10.667, 9.991, 9.405], [5.034, 6.826, 11.278], [1.867, 5.487, 9.433], [4.496, 4.282, 11.231], [0.155, 6.835, 3.156], [3.785, 9.69, 3.179], [10.296, 2.699, 6.573], [5.811, 10.175, 10.164], [11.682, 7.778, 8.576], [8.592, 5.861, 10.94], [10.321, 6.165, 1.18], [2.531, 10.857, 5.2], [0.927, 3.41, 10.897], [7.859, 0.729, 6.956], [10.564, 4.732, 3.56], [7.287, 10.077, 5.666], [4.482, 0.637, 10.754], [0.307, 3.743, 8.39], [2.935, 5.008, 6.958], [6.234, 8.457, 7.705], [6.73, 0.976, 9.444], [0.957, 9.079, 10.715], [6.727, 1.756, 4.692], [9.551, 10.474, 7.014], [6.64, 5.005, 10.03], [7.472, 1.964, 1.466], [3.057, 3.918, 4.54], [8.244, 3.642, 3.798], [5.809, 10.766, 7.664], [6.849, 0.062, 0.218]], "Si": [[5.986, 0.061, 10.562], [8.722, 2.557, 0.617], [1.058, 10.204, 5.263], [4.424, 3.7, 3.694], [2.892, 5.974, 8.263], [5.62, 1.018, 3.779], [3.379, 9.661, 1.635], [2.21, 4.889, 5.516], [0.882, 7.305, 4.511], [9.412, 10.565, 8.637], [0.615, 4.518, 9.773], [3.706, 4.508, 0.924], [3.947, 10.339, 4.636], [8.98, 3.551, 7.158], [5.135, 5.49, 10.331], [8.022, 1.247, 8.507], [1.082, 3.264, 0.792], [8.432, 11.184, 6.058], [10.497, 0.429, 3.979], [1.22, 10.374, 11.65], [11.258, 5.572, 2.355], [10.108, 6.27, 11.288], [11.295, 3.965, 6.959], [0.876, 8.021, 7.267], [7.077, 3.33, 4.845], [9.739, 3.373, 3.3], [11.337, 8.63, 9.902], [5.969, 9.608, 6.51], [10.973, 0.725, 0.978], [6.472, 9.713, 8.772]]}}, "structure_relaxed_by_dft": {"cubic_cell_side_angstrom": 11.692, "positions_angstrom": {"B": [[4.002, 7.049, 0.468], [6.836, 0.74, 1.396], [7.789, 4.771, 10.708], [3.604, 11.542, 11.432]], "O": [[3.127, 6.034, 0.828], [9.694, 1.346, 0.137], [1.109, 8.897, 4.28], [2.335, 11.342, 10.974], [0.404, 1.851, 1.237], [5.697, 4.147, 4.574], [8.406, 2.83, 8.483], [7.65, 3.762, 6.268], [4.917, 11.594, 4.698], [9.933, 4.903, 7.276], [4.521, 2.112, 3.332], [0.7, 4.31, 5.814], [11.081, 5.353, 10.373], [9.099, 11.644, 4.665], [9.28, 0.419, 9.073], [1.779, 9.834, 1.38], [4.068, 10.905, 0.868], [2.356, 7.423, 7.672], [11.686, 11.346, 4.762], [3.886, 8.278, 1.006], [9.633, 3.346, 1.671], [0.2, 7.201, 5.998], [4.571, 4.495, 2.282], [10.328, 7.8, 10.839], [0.875, 9.579, 6.775], [0.581, 4.54, 1.624], [8.131, 3.514, 11.16], [6.227, 0.247, 2.504], [2.17, 6.315, 4.71], [11.549, 11.191, 0.106], [10.496, 0.066, 2.389], [4.352, 5.876, 8.937], [10.466, 2.076, 3.926], [4.679, 9.23, 5.599], [8.058, 9.784, 9.043], [2.674, 3.261, 1.095], [10.668, 9.98, 9.383], [5.027, 6.813, 11.269], [1.862, 5.488, 9.415], [4.489, 4.275, 11.205], [0.173, 6.823, 3.148], [3.773, 9.691, 3.187], [10.277, 2.693, 6.561], [5.793, 10.158, 10.157], [11.665, 7.757, 8.565], [8.58, 5.848, 10.937], [10.321, 6.154, 1.175], [2.524, 10.851, 5.211], [0.94, 3.408, 10.885], [7.85, 0.73, 6.946], [10.548, 4.733, 3.557], [7.272, 10.06, 5.658], [4.479, 0.647, 10.745], [0.306, 3.735, 8.375], [2.931, 5.004, 6.944], [6.233, 8.445, 7.712], [6.736, 0.962, 9.437], [0.97, 9.062, 10.693], [6.722, 1.754, 4.698], [9.544, 10.462, 6.998], [6.634, 5.004, 10.007], [7.472, 1.95, 1.48], [3.047, 3.918, 4.512], [8.226, 3.642, 3.787], [5.798, 10.755, 7.652], [6.836, 0.058, 0.224]], "Si": [[5.979, 0.059, 10.556], [8.708, 2.549, 0.616], [1.047, 10.204, 5.264], [4.418, 3.693, 3.679], [2.889, 5.974, 8.246], [5.614, 1.009, 3.789], [3.376, 9.649, 1.641], [2.211, 4.886, 5.5], [0.888, 7.303, 4.503], [9.415, 10.564, 8.621], [0.616, 4.511, 9.757], [3.702, 4.494, 0.916], [3.938, 10.329, 4.647], [8.97, 3.561, 7.15], [5.131, 5.486, 10.307], [8.019, 1.254, 8.495], [1.087, 3.246, 0.794], [8.417, 11.169, 6.045], [10.476, 0.436, 3.971], [1.215, 10.356, 11.636], [11.253, 5.563, 2.351], [10.097, 6.263, 11.271], [11.286, 3.957, 6.943], [0.871, 8.012, 7.257], [7.064, 3.331, 4.841], [9.723, 3.375, 3.294], [11.328, 8.617, 9.887], [5.959, 9.584, 6.507], [10.951, 0.715, 0.966], [6.468, 9.709, 8.766]]}}, "run_times": ["melt and quench on the learned potential PET-MAD-S 1.6 (with VASP's single points, to correct its pressure), 4 runs (98 to 100 atoms): 3,069 to 5,239 s each on 4 vCPUs (AMD EPYC, Intel Xeon).", "r²SCAN+rVV10 relaxation in VASP, 6 runs (98 to 101 atoms): 222 to 827 s each on 16 vCPUs (AMD EPYC, Intel Xeon).", "r²SCAN response to a field in VASP, 3 runs (98 to 101 atoms): 1,508 to 1,737 s each on 16 vCPUs (AMD EPYC).", "r²SCAN response to a field in VASP (again, by damped steps, as the Born charges had missed their sum rule), 2 runs (98 to 100 atoms): 2,055 to 2,941 s each on 16 vCPUs (AMD EPYC).", "r²SCAN+rVV10 force constants in VASP, 3 runs (98 to 101 atoms): 495 to 812 s each on 16 vCPUs (AMD EPYC, Intel Xeon).", "r²SCAN+rVV10 elastic constants in VASP, 5 runs (98 to 101 atoms): 602 to 1,270 s each on 16 vCPUs (AMD EPYC, Intel Xeon).", "HSE06 levels in VASP, 3 runs (98 to 101 atoms): 121 to 151 s each on 16 vCPUs (Intel Xeon).", "r²SCAN optical spectrum in VASP, 3 runs (98 to 101 atoms): 344 to 772 s each on 16 vCPUs (AMD EPYC, Intel Xeon).", "melt and quench on the learned potential PET-MAD-S 1.6, 2 runs (101 atoms): 8,902 to 8,939 s each on 4 vCPUs (AMD EPYC)."]}